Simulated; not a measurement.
{"formula": "Sr2NiZn2As3", "space_group": "P6_3/mmc", "property": "Bader charges", "method": {"name": "r²SCAN, with Bader's analysis of the density", "program": "our DFT code", "known_error": "In our tests on over 100 crystals, our DFT code's and VASP's mean charges of an element differed by 0.01 e in the median, and by about 0.3 e at most, in perchlorates, where our DFT code's match a calculation with all the electrons."}, "notes": ["Sites are numbered by element in the order of the structure's list, and are given only where an element's atoms differ by 0.05 e or more.", "A Bader charge is not an oxidation state: in a salt it's usually smaller, and in an alloy it also counts how the atoms share the space.", "Our own script averages the atoms' charges, and gives any maximum of the density on a bond between two like atoms of a non-metal or metalloid to those atoms.", "Electrons between the atoms, as in an electride, count as an atom's unless the density has a maximum there."], "caution": "The crystal's structure or ground state is in some doubt; see the notes after the results.", "values": {"mean_charges_e": {"Sr": 1.41, "Ni": -0.26, "Zn": 0.55, "As": -1.22}, "charges_of_unlike_sites_e": {"As1": -1.15, "As2": -1.26}, "mean_basin_volumes_Å3": {"Sr": 19.0, "Ni": 18.4, "Zn": 15.3, "As": 29.6}}, "structure": {"cell": {"a": 4.156, "c": 23.515}, "sites": [["Sr", "4e", 0, 0, 0.1562], ["Ni", "2c", "1/3", "2/3", 0.25], ["Zn", "4f", "1/3", "2/3", 0.5396], ["As", "2d", "1/3", "2/3", 0.75], ["As", "4f", "1/3", "2/3", 0.0709]], "relaxed_in": "r²SCAN", "starting_structure": "a calculated one, made by putting other elements into a structure from the Materials Project or the Crystallography Open Database and relaxing it with the learned potential PET-OMat"}, "ground_state": {"method": "r²SCAN", "program": "our DFT code", "energy_above_hull_meV_per_atom": 42, "magnetic_order": "ferromagnetic", "kind_of_order_is_decided_in_this_method": false}, "notes_on_the_results": {"notes": ["The remaining notes are on the crystal's structure and ground state.", "The magnetic order is undecided, since the lowest states are too close to rank with confidence. DFT often gives a metal weak moments that the real one lacks, so this one's may not be real."]}, "run_times": {"this_property": ["Our DFT code, r²SCAN single point with Bader charges (16 atoms, 432 k-points, spin-polarised): 69 s on 16 vCPUs (Intel Xeon)."]}}